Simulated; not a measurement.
{"material": "amorphous SiO₂/largely crystalline HfO₂ with an oxide layer of Al, at 3.6×10¹⁴ cations/cm²", "family": "thinner and thicker dipole layers between amorphous silica and largely crystalline hafnia", "design": {"dopant": "Al", "codopant": null, "share": 50, "cations": 4}, "added_cations_1e14_per_cm2": {"Al": 3.63}, "method": "Learned potentials made this structure. NEP89 quenched the two films, and PET-MAD relaxed them, and then, with every mass set to 25 u, melted the middle of the stack at 5000 K, held it at 3200 K for 4.5 ps, cooled it to 1400 K in 9 ps and then to 100 K, and relaxed it. r²SCAN at 500 eV (PAW, Γ point, dipole correction) then relaxed it for up to 12 steps, towards 0.12 eV/Å. Atoms tagged 0 stayed where the potentials put them, and those tagged 2 moved as one body. The undoped stacks' and crystalline oxides' values were calculated beforehand in the DFT code, with the same PAW files. A threshold shift is the vacuum step of a blank, which is the same stack with a layer of HfO₂, less this stack's. The blank's layer has as many cations as this one. What HSE06 adds to the blank is taken from a blank with eight. No cell was tested for whether bonds still join the silica to the hafnia.", "check_against_measurements": "At this dose the method failed its check. With La, Al and Y, mean shifts from the blank were 0.165 V off, where predicting no shift gives 0.166, though the three came out in the measured order. From the stack with no layer, which wasn't the check's zero, they were 0.05 V off. The measured values were interpolated or scaled from other doses, and the other elements and quantities are unchecked at this one. Measured with Al alone, in other stacks: +40 mV for each 10¹⁴/cm² (Suarez-Segovia et al., IEEE Electron Device Letters), and +0.12 V for 0.56 nm of its oxide (Zheng et al., IEEE Transactions on Electron Devices, 2022).", "limits": "There is no silicon channel, gate metal or fixed charge, and the layer was put at the interface by hand. The potentials have no explicit long-range electrostatics. PET-MAD's energies favour large dipoles more than r²SCAN's do, so it probably exaggerates differences between layers. The slab's free faces can set its gap. The melt's height is fixed by an assumed volume for each oxide, which the added thickness mostly repeats.", "note": "This is one small glass. Its step scatters from glass to glass by 0.6 to 1.2 V, depending on the layer, so only the mean of many is a prediction. A state's shares are as the DFT code divides it among the atoms, and another division would give other shares.", "zero_of_the_shifts": "The blank only adds HfO₂ to HfO₂, which should shift nothing, yet its vacuum step lies 0.21 ± 0.05 V from that of the stack with no layer, for an unknown cause. So the zero of these shifts is unsure by about that much, and those from the blank were mostly more negative than the measured ones.", "threshold_shift_of_all_cells_V": {"mean": 0.254, "standard_error": 0.081, "cells": 128, "mean_from_the_stack_with_no_layer": 0.468}, "r2SCAN": {"vacuum_step_hafnia_less_silica_eV": -1.964, "slab_gap_eV": 3.56, "highest_filled_state_shares": {"Si": 0.02, "O": 0.96, "Hf": 0.0, "Al": 0.02}, "lowest_empty_state_shares": {"Si": 0.0, "O": 0.42, "Hf": 0.58, "Al": 0.0}, "threshold_shift_V": 1.298, "largest_force_left_eV_per_angstrom": 0.112, "dopants": {"Al": {"effective_coordination_number": 4.17, "oxygen_bond_angstrom": 1.799, "share_of_its_oxygens_on_Si": 0.38, "share_of_its_oxygens_on_Hf": 0.69}}, "Si_O_Si_bridges": 40, "oxygens_on_one_Si": 16, "O_O_bonds": 0}, "structure_from_the_learned_potentials": {"cell_angstrom": [10.5, 10.5, 27.0], "elements": "Si O Si O O O O O O Si O O Si O O O Si O O O Si O O O Si O O O O O Si O Si Si Si Si Si Si O O O O O Si Si O O O Si O O Si O Si Si O O Si O Si O O O O Si O O O O O Si O O O O Hf O O O O Hf O O Hf O Hf Hf O O O O O Hf O Hf O Hf O Hf Hf Hf O Hf O Hf O Hf O Hf O O Hf O O Hf O Hf O O O O O O Hf Hf Hf Hf O O O O Hf O O O O O O O O O Hf O O O O O Al Al Al O O O Al", "tags": "1101011001111011100000001111101011110001110010010010100110011011100100011222211212221212111121121112121222112221121122111211122112222222111122121111111111", "positions_angstrom": [[7.296, 6.433, 15.055], [10.114, 4.595, 10.537], [9.562, 9.841, 6.308], [3.923, 8.975, 9.951], [8.583, 8.67, 5.7], [9.221, 6.663, 11.882], [0.371, 2.606, 11.958], [3.155, 3.699, 7.863], [9.185, 4.072, 5.603], [3.296, 5.65, 11.268], [1.253, 9.929, 9.589], [8.282, 6.09, 9.458], [8.094, 7.711, 9.412], [2.905, 9.26, 7.595], [4.51, 1.061, 14.502], [5.837, 3.346, 9.883], [2.803, 9.854, 9.113], [1.441, 1.63, 7.298], [7.373, 2.01, 5.782], [2.531, 6.176, 7.313], [7.741, 3.559, 6.234], [5.068, 5.57, 7.592], [2.299, 7.861, 5.372], [6.284, 1.317, 8.054], [0.687, 1.949, 13.37], [1.345, 2.926, 9.591], [9.576, 8.391, 9.476], [4.775, 5.041, 11.654], [7.504, 4.695, 11.531], [8.574, 0.166, 7.325], [7.868, 0.588, 10.922], [7.752, 3.458, 7.89], [2.995, 0.509, 14.48], [6.958, 2.552, 8.977], [5.966, 4.029, 11.361], [8.837, 5.472, 10.857], [7.122, 0.737, 6.798], [2.515, 6.272, 5.695], [0.587, 4.054, 7.318], [2.278, 0.987, 15.96], [6.158, 3.139, 12.719], [3.389, 5.742, 9.654], [2.121, 0.061, 5.394], [1.067, 1.28, 5.73], [8.049, 7.682, 12.383], [4.037, 5.784, 5.218], [10.129, 0.573, 5.395], [3.664, 0.761, 9.207], [3.575, 5.255, 8.147], [0.416, 9.106, 6.819], [7.308, 0.696, 12.435], [7.108, 8.424, 6.399], [7.156, 6.848, 13.483], [5.492, 5.781, 6.032], [1.964, 9.177, 6.269], [6.669, 10.331, 10.14], [2.987, 9.448, 14.113], [1.657, 3.068, 8.035], [7.347, 8.009, 7.958], [0.901, 3.7, 10.924], [7.359, 8.003, 10.904], [6.373, 9.893, 6.239], [3.0, 6.978, 12.087], [2.126, 4.536, 11.562], [10.478, 9.382, 10.444], [0.985, 2.749, 5.02], [1.237, 5.369, 5.147], [7.982, 2.015, 10.107], [6.233, 7.219, 5.766], [6.572, 4.59, 5.706], [0.334, 4.105, 5.718], [9.364, 0.0, 10.838], [4.316, 1.824, 18.323], [2.369, 8.16, 20.159], [0.606, 3.226, 21.974], [4.118, 7.046, 20.446], [5.863, 5.639, 19.96], [1.038, 1.765, 18.295], [0.74, 3.092, 14.567], [7.622, 0.419, 21.911], [2.597, 0.253, 17.842], [4.114, 3.23, 21.972], [0.612, 0.417, 21.917], [4.111, 1.795, 20.448], [9.327, 3.833, 16.599], [0.618, 7.043, 20.452], [9.006, 5.73, 17.813], [7.609, 3.229, 21.97], [6.031, 2.602, 16.531], [7.159, 9.566, 17.98], [9.24, 4.574, 13.478], [2.058, 7.363, 16.408], [9.36, 4.379, 21.547], [7.679, 1.51, 18.34], [5.393, 3.747, 18.097], [2.356, 0.383, 19.962], [9.075, 10.365, 17.937], [8.545, 8.911, 13.266], [9.267, 9.956, 14.783], [2.36, 4.378, 21.547], [0.492, 2.562, 16.565], [5.861, 2.91, 20.152], [1.758, 8.089, 13.246], [4.11, 5.67, 21.914], [0.608, 1.792, 20.445], [4.124, 8.478, 21.974], [6.029, 0.681, 17.407], [3.903, 4.667, 17.44], [5.863, 4.38, 21.541], [7.617, 8.479, 21.972], [5.868, 8.163, 20.151], [5.808, 8.028, 17.731], [8.854, 6.32, 15.748], [9.361, 5.639, 19.967], [2.348, 5.951, 17.671], [7.059, 0.162, 15.552], [9.371, 9.631, 21.543], [9.371, 8.161, 20.159], [7.232, 4.514, 17.693], [0.328, 6.699, 18.241], [9.669, 0.988, 16.404], [0.622, 8.476, 21.98], [1.193, 4.553, 16.676], [6.408, 1.324, 14.049], [10.487, 5.084, 14.825], [7.613, 1.795, 20.441], [5.87, 9.628, 21.542], [7.603, 7.011, 18.368], [4.142, 7.104, 18.369], [5.865, 0.386, 19.96], [7.609, 5.671, 21.919], [7.617, 7.046, 20.447], [4.114, 0.419, 21.916], [2.359, 2.907, 20.162], [9.366, 0.386, 19.956], [2.354, 5.634, 19.964], [0.486, 8.938, 14.83], [1.011, 9.607, 17.817], [9.351, 8.852, 16.659], [6.912, 4.844, 14.965], [0.612, 5.668, 21.924], [2.369, 9.628, 21.548], [4.486, 9.767, 17.487], [9.36, 2.913, 20.154], [1.038, 6.38, 13.956], [7.819, 2.618, 14.615], [6.303, 7.299, 15.975], [0.64, 8.392, 16.559], [7.564, 3.523, 16.163], [5.036, 10.306, 9.746], [2.166, 1.311, 13.338], [0.619, 8.764, 11.786], [10.065, 0.88, 13.719], [7.619, 4.001, 13.466]]}, "structure_after_r2SCAN": {"cell_angstrom": [10.5, 10.5, 27.0], "elements": "Si O Si O O O O O O Si O O Si O O O Si O O O Si O O O Si O O O O O Si O Si Si Si Si Si Si O O O O O Si Si O O O Si O O Si O Si Si O O Si O Si O O O O Si O O O O O Si O O O O Hf O O O O Hf O O Hf O Hf Hf O O O O O Hf O Hf O Hf O Hf Hf Hf O Hf O Hf O Hf O Hf O O Hf O O Hf O Hf O O O O O O Hf Hf Hf Hf O O O O Hf O O O O O O O O O Hf O O O O O Al Al Al O O O Al", "tags": "1101011001111011100000001111101011110001110010010010100110011011100100011222211212221212111121121112121222112221121122111211122112222222111122121111111111", "positions_angstrom": [[7.313, 6.149, 14.899], [10.055, 4.408, 10.461], [9.562, 9.841, 6.308], [3.905, 8.829, 9.94], [8.583, 8.67, 5.7], [9.204, 6.502, 11.793], [0.388, 2.396, 11.853], [3.155, 3.699, 7.863], [9.185, 4.072, 5.603], [3.28, 5.501, 11.271], [1.257, 9.841, 9.585], [8.267, 5.973, 9.378], [8.098, 7.6, 9.361], [2.905, 9.26, 7.595], [4.555, 0.79, 14.5], [5.808, 3.28, 9.826], [2.808, 9.774, 9.134], [1.441, 1.63, 7.298], [7.373, 2.01, 5.782], [2.531, 6.176, 7.313], [7.741, 3.559, 6.234], [5.068, 5.57, 7.592], [2.299, 7.861, 5.372], [6.284, 1.317, 8.054], [0.784, 1.694, 13.218], [1.383, 2.844, 9.573], [9.591, 8.249, 9.44], [4.716, 4.829, 11.69], [7.468, 4.55, 11.468], [8.574, 0.166, 7.325], [7.88, 0.458, 10.823], [7.752, 3.458, 7.89], [3.031, 0.29, 14.362], [6.96, 2.518, 8.952], [5.929, 3.876, 11.327], [8.802, 5.32, 10.768], [7.122, 0.737, 6.798], [2.515, 6.272, 5.695], [0.587, 4.054, 7.318], [2.245, 0.752, 15.807], [6.177, 2.909, 12.621], [3.396, 5.675, 9.671], [2.121, 0.061, 5.394], [1.067, 1.28, 5.73], [8.021, 7.505, 12.289], [4.037, 5.784, 5.218], [10.129, 0.573, 5.395], [3.706, 0.654, 9.301], [3.575, 5.255, 8.147], [0.416, 9.106, 6.819], [7.324, 0.493, 12.341], [7.108, 8.424, 6.399], [7.14, 6.643, 13.366], [5.492, 5.781, 6.032], [1.964, 9.177, 6.269], [6.696, 10.19, 10.031], [2.982, 9.232, 14.032], [1.657, 3.068, 8.035], [7.347, 8.009, 7.958], [0.866, 3.574, 10.888], [7.326, 7.857, 10.833], [6.373, 9.893, 6.239], [3.051, 6.836, 12.09], [2.052, 4.447, 11.547], [10.485, 9.246, 10.4], [0.985, 2.749, 5.02], [1.237, 5.369, 5.147], [7.962, 1.927, 10.083], [6.233, 7.219, 5.766], [6.572, 4.59, 5.706], [0.334, 4.105, 5.718], [9.376, -0.117, 10.755], [4.331, 1.526, 18.122], [2.376, 7.842, 19.962], [0.613, 2.909, 21.777], [4.125, 6.728, 20.248], [5.87, 5.322, 19.763], [1.028, 1.45, 18.133], [0.791, 2.824, 14.419], [7.629, 0.102, 21.714], [2.59, -0.077, 17.658], [4.121, 2.913, 21.775], [0.619, 0.1, 21.719], [4.119, 1.477, 20.25], [9.367, 3.56, 16.449], [0.625, 6.726, 20.255], [9.009, 5.419, 17.627], [7.617, 2.911, 21.773], [6.076, 2.31, 16.301], [7.13, 9.278, 17.798], [9.3, 4.326, 13.308], [2.081, 7.05, 16.222], [9.367, 4.061, 21.35], [7.652, 1.222, 18.144], [5.419, 3.423, 17.889], [2.363, 0.065, 19.765], [9.059, 10.09, 17.756], [8.52, 8.726, 13.164], [9.319, 9.716, 14.657], [2.367, 4.06, 21.35], [0.544, 2.263, 16.397], [5.869, 2.593, 19.955], [1.739, 7.878, 13.184], [4.117, 5.352, 21.716], [0.615, 1.475, 20.248], [4.131, 8.161, 21.777], [6.016, 0.365, 17.169], [3.964, 4.369, 17.216], [5.87, 4.062, 21.344], [7.624, 8.161, 21.774], [5.875, 7.845, 19.953], [5.818, 7.721, 17.561], [8.867, 6.053, 15.587], [9.368, 5.321, 19.769], [2.398, 5.647, 17.476], [7.12, -0.11, 15.389], [9.378, 9.313, 21.346], [9.378, 7.843, 19.961], [7.251, 4.218, 17.505], [0.331, 6.469, 18.01], [9.677, 0.726, 16.245], [0.63, 8.158, 21.782], [1.232, 4.242, 16.542], [6.431, 1.11, 13.944], [10.532, 4.806, 14.673], [7.62, 1.477, 20.244], [5.878, 9.31, 21.345], [7.608, 6.701, 18.185], [4.147, 6.798, 18.186], [5.872, 0.068, 19.763], [7.616, 5.354, 21.722], [7.625, 6.728, 20.249], [4.122, 0.102, 21.718], [2.366, 2.589, 19.965], [9.373, 0.068, 19.758], [2.361, 5.317, 19.767], [0.47, 8.607, 14.76], [1.014, 9.288, 17.662], [9.323, 8.566, 16.536], [6.974, 4.553, 14.789], [0.619, 5.35, 21.727], [2.376, 9.311, 21.35], [4.467, 9.468, 17.292], [9.367, 2.595, 19.956], [1.035, 6.118, 13.807], [7.925, 2.336, 14.452], [6.288, 6.961, 15.83], [0.603, 8.011, 16.483], [7.623, 3.228, 15.993], [5.038, 10.136, 9.785], [2.298, 1.128, 13.176], [0.616, 8.592, 11.73], [10.235, 0.558, 13.576], [7.7, 3.716, 13.304]]}, "run_times": ["melt and quench of 2 cells with the learned potential PET-MAD, 64 runs (154 atoms): 1,910 to 7,190 s each on 4 vCPUs (AMD EPYC, Intel Xeon).", "r²SCAN relaxation, 128 runs (154 atoms): 103 to 840 s each on 16 vCPUs (AMD EPYC, Intel Xeon).", "HSE06 single point, 4 runs (154 atoms): 361 to 595 s each on 16 vCPUs (AMD EPYC)."]}